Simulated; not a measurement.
{"formula": "CaRh4Ge6", "space_group": "I-42m", "property": "Bader charges", "method": {"name": "r²SCAN, with Bader's analysis of the density", "program": "our DFT code", "known_error": "In our tests on over 100 crystals, our DFT code's and VASP's mean charges of an element differed by 0.01 e in the median, and by about 0.3 e at most, in perchlorates, where our DFT code's match a calculation with all the electrons."}, "notes": ["A Bader charge is not an oxidation state: in a salt it's usually smaller, and in an alloy it also counts how the atoms share the space.", "Our own script averages the atoms' charges, and gives any maximum of the density on a bond between two like atoms of a non-metal or metalloid to those atoms.", "Electrons between the atoms, as in an electride, count as an atom's unless the density has a maximum there."], "structure": {"cell": {"a": 6.549, "c": 8.976}, "sites": [["Ca", "2a", 0, 0, 0], ["Rh", "8i", 0.18, 0.18, 0.4142], ["Ge", "4c", 0, 0.5, 0], ["Ge", "8i", 0.1706, 0.1706, 0.6974]], "relaxed_in": "r²SCAN", "starting_structure": "a calculated one from the Open Quantum Materials Database"}, "values": {"mean_charges_e": {"Ca": 1.42, "Rh": -0.68, "Ge": 0.22}, "mean_basin_volumes_Å3": {"Ca": 13.1, "Rh": 18.2, "Ge": 17.7}}, "ground_state": {"method": "r²SCAN", "program": "our DFT code", "energy_above_hull_meV_per_atom": 22, "magnetic_order": "none"}, "run_times": {"this_property": ["Our DFT code, r²SCAN single point with Bader charges (11 atoms, 8×8×8 k-mesh): 46 s on 4 vCPUs (AMD EPYC)."]}}